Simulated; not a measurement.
{"material": "amorphous SiO₂/largely crystalline HfO₂ with an oxide layer of 75% U and 25% Be", "family": "dipole layers between amorphous silica and largely crystalline hafnia", "design": {"dopant": "Be", "codopant": "U", "share": 75}, "added_cations_1e14_per_cm2": {"Be": 1.81, "U": 5.44}, "method": "Learned potentials made this structure. NEP89 quenched the two films, and PET-MAD relaxed them, and then, with every mass set to 25 u, melted the middle of the stack at 5000 K, held it at 3200 K for 4.5 ps, cooled it to 1400 K in 9 ps and then to 100 K, and relaxed it. r²SCAN at 500 eV (PAW, Γ point, dipole correction) then relaxed it for up to 12 steps, towards 0.12 eV/Å. Atoms tagged 0 stayed where the potentials put them, and those tagged 2 moved as one body. The undoped stacks' and crystalline oxides' values were calculated beforehand in the DFT code, with the same PAW files. A threshold shift is the vacuum step of a blank, which is the same stack with a layer of HfO₂, less this stack's.", "check_against_measurements": "This method missed its check: for six elements, differences between mean shifts were 0.32 V off, where 0.25 was allowed and predicting no change gives 0.44. That supports a large change's direction, and not its size. The other quantities are unchecked. No measured shift was compared for Be. No measured shift was compared for U.", "limits": "There is no silicon channel, gate metal or fixed charge, and the layer was put at the interface by hand. The potentials have no explicit long-range electrostatics. PET-MAD's energies favour large dipoles more than r²SCAN's do, so it probably exaggerates differences between layers. The slab's free faces can set its gap. The melt's height is fixed by an assumed volume for each oxide, which the added thickness mostly repeats.", "note": "This is one small glass. Its step scatters from glass to glass by 0.6 to 1.2 V, depending on the layer, so only the mean of many is a prediction. A state's shares are as the DFT code divides it among the atoms, and another division would give other shares.", "zero_of_the_shifts": "The blank only adds HfO₂ to HfO₂, which should shift nothing, yet its vacuum step lies 0.26 ± 0.05 V from that of the stack with no layer, for an unknown cause. So the zero of these shifts is unsure by about that much, and those from the blank were mostly more negative than the measured ones. This layer's mean shift is negative from the blank and positive from the stack with no layer, so the calculation doesn't show which way it moves a threshold.", "threshold_shift_of_all_cells_V": {"mean": -0.044, "standard_error": 0.062, "cells": 123, "mean_from_the_stack_with_no_layer": 0.228}, "r2SCAN": {"vacuum_step_hafnia_less_silica_eV": -0.696, "slab_gap_eV": 0.843, "highest_filled_state_shares": {"O": 0.95, "Si": 0.0, "Hf": 0.05, "U": 0.0, "Be": 0.0}, "lowest_empty_state_shares": {"O": 0.09, "Si": 0.0, "Hf": 0.0, "U": 0.91, "Be": 0.0}, "threshold_shift_V": 0.242, "largest_force_left_eV_per_angstrom": 0.45, "dopants": {"Be": {"effective_coordination_number": 3.73, "oxygen_bond_angstrom": 1.604, "share_of_its_oxygens_on_Si": 0.0, "share_of_its_oxygens_on_Hf": 1.0}, "U": {"effective_coordination_number": 4.58, "oxygen_bond_angstrom": 2.017, "share_of_its_oxygens_on_Si": 0.42, "share_of_its_oxygens_on_Hf": 0.31}}, "Si_O_Si_bridges": 40, "oxygens_on_one_Si": 17, "O_O_bonds": 0}, "structure_from_the_learned_potentials": {"cell_angstrom": [10.5, 10.5, 30.0], "elements": "O O Si Si Si O O O Si O O Si O O Si O Si O Si Si O O O O O Si O Si O O O O Si O Si Si O O Si O O O O Si O O O O O O Si O O Si O O O O O O Si O Si O Si Si O O O Si Si O O O O O O O Hf O O Hf O Hf O Hf Hf O Hf O Hf Hf O O Hf O O O Hf O O O O O O Hf O O Hf O O Hf O O Hf O Hf O Hf O Hf Hf Hf O Hf O Hf O O O Hf O O O O O O O O O Hf O O Hf O O O U O O U O O U Be O O O Be U O U U O O O O O O O O O", "tags": "1110001110011001101110100001111000000010001001111010111100111110101110002211112111212211122112112221222112211121111121111221221112121211221111121111111111111111111111111111", "positions_angstrom": [[6.177, 0.44, 10.995], [9.646, 0.94, 10.562], [2.518, 8.751, 14.73], [5.177, 0.056, 6.896], [10.236, 8.836, 7.282], [8.065, 0.122, 8.595], [1.788, 10.062, 10.385], [1.688, 10.123, 14.545], [0.174, 0.048, 14.169], [1.141, 4.42, 7.675], [4.697, 5.555, 5.715], [0.055, 4.944, 11.773], [3.641, 10.235, 18.231], [2.021, 5.082, 5.31], [1.091, 3.98, 6.109], [1.076, 6.577, 9.165], [5.813, 10.002, 12.245], [6.965, 6.523, 6.858], [9.116, 10.117, 9.747], [5.781, 3.977, 9.553], [3.272, 8.052, 9.547], [5.476, 10.496, 8.459], [8.0, 6.848, 9.217], [4.266, 1.364, 6.496], [8.49, 2.088, 6.866], [3.159, 6.142, 5.841], [2.283, 10.496, 5.525], [5.386, 1.01, 9.699], [9.617, 5.347, 10.534], [1.462, 2.062, 10.526], [7.212, 4.472, 10.128], [9.384, 10.019, 6.486], [2.674, 8.983, 6.039], [4.204, 9.258, 6.616], [2.622, 1.268, 6.509], [8.585, 3.684, 6.522], [8.774, 4.814, 7.703], [2.877, 6.382, 7.428], [2.319, 0.924, 9.712], [6.706, 0.15, 6.289], [2.934, 7.616, 5.157], [1.292, 8.655, 6.87], [9.915, 9.236, 13.562], [8.154, 0.487, 7.017], [1.854, 2.555, 5.93], [8.573, 9.091, 10.876], [2.886, 4.756, 9.66], [4.899, 8.763, 11.749], [4.806, 4.159, 10.811], [9.471, 7.399, 7.089], [3.328, 4.818, 11.321], [7.084, 4.106, 5.931], [7.968, 4.631, 15.659], [0.181, 1.802, 11.481], [6.002, 2.409, 9.22], [7.115, 9.471, 13.035], [10.009, 3.853, 5.676], [5.543, 4.683, 8.079], [9.832, 6.156, 16.452], [9.777, 5.532, 13.09], [8.072, 5.767, 10.411], [1.752, 7.75, 15.705], [8.57, 7.153, 16.221], [2.164, 1.002, 8.069], [4.334, 7.549, 12.687], [2.068, 5.464, 8.491], [10.305, 3.318, 11.985], [3.845, 1.215, 10.113], [1.597, 5.348, 11.618], [8.352, 6.4, 7.721], [6.032, 5.204, 6.605], [10.206, 9.215, 8.862], [9.358, 3.342, 23.198], [1.853, 10.202, 22.58], [0.96, 0.02, 20.066], [0.052, 3.054, 16.425], [9.791, 0.475, 15.429], [3.95, 9.177, 15.418], [3.295, 8.603, 23.028], [5.36, 9.327, 20.159], [1.163, 4.527, 14.562], [1.206, 6.539, 17.156], [9.937, 8.686, 24.843], [5.92, 3.778, 21.923], [1.883, 1.608, 24.505], [3.064, 1.566, 22.842], [9.683, 9.919, 20.376], [4.974, 5.639, 22.098], [5.557, 7.75, 15.812], [4.112, 3.384, 22.994], [8.67, 1.423, 22.994], [4.108, 1.435, 19.048], [2.547, 2.528, 18.608], [6.794, 4.759, 23.739], [5.954, 0.043, 21.898], [10.024, 5.361, 21.246], [9.749, 7.036, 22.957], [7.196, 7.749, 24.77], [5.92, 6.623, 23.818], [8.51, 2.767, 14.239], [9.864, 10.178, 22.703], [1.488, 3.558, 22.705], [1.964, 8.654, 24.658], [6.051, 1.523, 20.008], [7.421, 6.473, 19.47], [0.61, 6.929, 24.418], [1.707, 6.818, 22.72], [3.403, 0.956, 20.912], [6.436, 7.705, 20.783], [5.406, 2.966, 14.716], [1.876, 5.033, 24.728], [8.255, 10.416, 16.596], [6.572, 1.963, 22.553], [9.682, 3.152, 19.179], [8.904, 4.996, 19.652], [5.095, 4.283, 19.973], [8.703, 5.246, 22.959], [2.13, 4.828, 16.999], [0.953, 3.516, 18.111], [7.296, 4.029, 18.401], [1.064, 6.664, 20.63], [3.007, 5.179, 23.019], [0.495, 3.391, 24.399], [7.757, 4.191, 21.168], [8.366, 8.546, 23.365], [9.879, 1.426, 24.686], [3.754, 8.443, 19.055], [8.809, 1.3, 20.998], [7.706, 9.2, 21.24], [7.363, 10.339, 23.362], [5.819, 5.579, 18.41], [9.9, 5.217, 24.739], [0.29, 7.799, 11.607], [5.38, 8.394, 22.581], [7.414, 6.849, 22.35], [2.813, 8.602, 20.975], [3.925, 6.769, 24.08], [4.291, 0.027, 23.266], [3.316, 3.975, 12.792], [4.576, 7.26, 17.479], [7.945, 1.975, 19.306], [5.221, 1.732, 17.144], [5.414, 7.337, 13.85], [0.671, 10.276, 24.292], [3.865, 6.382, 11.683], [4.802, 6.77, 19.841], [0.322, 1.145, 12.976], [9.929, 3.846, 14.587], [2.877, 8.125, 13.26], [8.043, 1.904, 17.251], [6.799, 3.247, 16.242], [0.35, 5.446, 18.867], [8.195, 7.352, 14.626], [3.405, 4.047, 14.916], [2.121, 10.176, 20.97], [8.608, 0.072, 18.704], [1.981, 7.435, 18.783], [3.069, 2.18, 15.211], [4.223, 5.484, 20.621], [8.605, 8.021, 12.685], [4.919, 0.333, 13.362], [1.824, 7.92, 10.562], [4.94, 0.749, 15.336], [3.761, 5.813, 14.901], [7.54, 6.589, 11.727], [2.707, 5.402, 20.918], [5.201, 4.495, 16.806], [6.914, 1.047, 15.258], [6.4, 9.454, 16.295], [9.025, 8.572, 16.829], [10.151, 8.006, 20.303], [7.073, 6.731, 16.824]]}, "structure_after_r2SCAN": {"cell_angstrom": [10.5, 10.5, 30.0], "elements": "O O Si Si Si O O O Si O O Si O O Si O Si O Si Si O O O O O Si O Si O O O O Si O Si Si O O Si O O O O Si O O O O O O Si O O Si O O O O O O Si O Si O Si Si O O O Si Si O O O O O O O Hf O O Hf O Hf O Hf Hf O Hf O Hf Hf O O Hf O O O Hf O O O O O O Hf O O Hf O O Hf O O Hf O Hf O Hf O Hf Hf Hf O Hf O Hf O O O Hf O O O O O O O O O Hf O O Hf O O O U O O U O O U Be O O O Be U O U U O O O O O O O O O", "tags": "1110001110011001101110100001111000000010001001111010111100111110101110002211112111212211122112112221222112211121111121111221221112121211221111121111111111111111111111111111", "positions_angstrom": [[6.263, 0.458, 10.976], [9.675, 0.945, 10.482], [2.488, 8.923, 14.574], [5.177, 0.056, 6.896], [10.236, 8.836, 7.282], [8.065, 0.122, 8.595], [1.805, 10.108, 10.401], [1.661, 10.295, 14.366], [0.152, 0.234, 14.045], [1.141, 4.42, 7.675], [4.697, 5.555, 5.715], [0.089, 4.997, 11.766], [3.772, 10.571, 17.908], [2.021, 5.082, 5.31], [1.091, 3.98, 6.109], [1.103, 6.592, 9.184], [5.869, 10.034, 12.234], [6.965, 6.523, 6.858], [9.122, 10.126, 9.71], [5.852, 4.003, 9.54], [3.241, 8.115, 9.486], [5.476, 10.496, 8.459], [7.965, 6.875, 9.204], [4.266, 1.364, 6.496], [8.49, 2.088, 6.866], [3.159, 6.142, 5.841], [2.283, 10.496, 5.525], [5.434, 1.019, 9.696], [9.633, 5.599, 10.623], [1.508, 2.114, 10.451], [7.295, 4.489, 10.119], [9.384, 10.019, 6.486], [2.674, 8.983, 6.039], [4.204, 9.258, 6.616], [2.622, 1.268, 6.509], [8.585, 3.684, 6.522], [8.774, 4.814, 7.703], [2.877, 6.382, 7.428], [2.37, 0.947, 9.696], [6.706, 0.15, 6.289], [2.934, 7.616, 5.157], [1.292, 8.655, 6.87], [9.847, 9.449, 13.486], [8.154, 0.487, 7.017], [1.854, 2.555, 5.93], [8.553, 9.12, 10.85], [2.904, 4.741, 9.63], [4.965, 8.8, 11.699], [4.879, 4.268, 10.774], [9.471, 7.399, 7.089], [3.378, 4.88, 11.249], [7.084, 4.106, 5.931], [8.397, 4.792, 15.563], [0.176, 1.89, 11.319], [6.048, 2.425, 9.233], [7.139, 9.428, 13.048], [10.009, 3.853, 5.676], [5.543, 4.683, 8.079], [9.702, 6.522, 16.984], [9.908, 5.405, 13.184], [8.061, 5.839, 10.433], [1.635, 7.935, 15.5], [8.61, 7.409, 16.185], [2.164, 1.002, 8.069], [4.341, 7.614, 12.628], [2.068, 5.464, 8.491], [10.188, 3.385, 11.72], [3.891, 1.218, 10.12], [1.636, 5.356, 11.593], [8.352, 6.4, 7.721], [6.032, 5.204, 6.605], [10.206, 9.215, 8.862], [9.461, 3.703, 22.944], [1.955, 10.564, 22.325], [1.028, 0.405, 19.824], [0.11, 3.222, 16.307], [9.786, 0.869, 15.236], [3.898, 9.355, 15.281], [3.398, 8.964, 22.774], [5.447, 9.724, 19.902], [1.27, 3.872, 14.126], [1.241, 6.799, 17.065], [10.04, 9.048, 24.588], [6.043, 4.126, 21.675], [1.986, 1.969, 24.25], [3.167, 1.928, 22.587], [9.761, 10.268, 20.139], [5.098, 5.998, 21.842], [5.513, 8.056, 15.711], [4.215, 3.746, 22.74], [8.772, 1.785, 22.739], [4.244, 1.731, 18.831], [2.731, 2.871, 18.378], [6.896, 5.12, 23.484], [6.071, 0.418, 21.674], [10.024, 5.755, 20.957], [9.852, 7.398, 22.703], [7.298, 8.111, 24.515], [6.023, 6.984, 23.563], [8.212, 2.915, 14.028], [9.966, 10.539, 22.448], [1.591, 3.92, 22.45], [2.067, 9.016, 24.404], [6.118, 1.938, 19.846], [7.438, 6.816, 19.203], [0.712, 7.29, 24.164], [1.809, 7.18, 22.465], [3.455, 1.301, 20.656], [6.53, 8.079, 20.54], [5.383, 3.136, 14.544], [1.978, 5.395, 24.473], [8.221, 10.728, 16.458], [6.692, 2.334, 22.353], [9.708, 3.532, 18.892], [9.029, 5.42, 19.287], [5.133, 4.663, 19.708], [8.806, 5.608, 22.705], [2.057, 5.053, 16.648], [1.069, 3.76, 17.953], [7.308, 4.388, 18.092], [1.14, 7.002, 20.436], [3.109, 5.54, 22.764], [0.598, 3.752, 24.144], [7.82, 4.512, 20.783], [8.468, 8.907, 23.11], [9.982, 1.787, 24.432], [3.817, 8.811, 18.858], [8.892, 1.67, 20.742], [7.806, 9.568, 20.986], [7.465, 10.701, 23.108], [5.829, 5.902, 18.224], [10.002, 5.578, 24.485], [0.305, 7.877, 11.667], [5.482, 8.756, 22.326], [7.514, 7.213, 22.088], [2.9, 8.996, 20.722], [4.028, 7.131, 23.825], [4.394, 0.388, 23.012], [3.418, 4.0, 12.691], [4.52, 7.472, 17.279], [8.009, 2.384, 19.093], [5.358, 2.139, 16.987], [5.36, 7.363, 13.84], [0.774, 10.637, 24.038], [3.853, 6.463, 11.614], [4.876, 7.175, 19.637], [0.267, 1.367, 12.88], [9.954, 3.464, 14.362], [2.885, 8.281, 13.118], [8.039, 2.252, 16.992], [6.886, 3.673, 15.995], [0.66, 5.629, 18.79], [8.537, 7.362, 14.537], [3.388, 4.137, 14.755], [2.199, 10.566, 20.729], [8.635, 0.441, 18.489], [2.068, 7.765, 18.574], [3.194, 2.155, 15.22], [4.327, 5.877, 20.412], [8.715, 8.062, 12.622], [4.969, 0.416, 13.303], [1.84, 7.971, 10.547], [4.952, 1.009, 15.266], [3.404, 5.914, 14.51], [7.522, 6.644, 11.766], [2.824, 5.795, 20.691], [5.286, 4.924, 16.432], [6.887, 1.178, 15.055], [6.337, 9.756, 16.304], [9.005, 8.922, 16.552], [10.241, 8.351, 19.975], [7.066, 7.009, 16.58]]}, "run_times": ["melt and quench of 2 cells with the learned potential PET-MAD, 64 runs (172 atoms): 2,895 to 4,950 s each on 4 vCPUs (AMD EPYC, Intel Xeon).", "r²SCAN relaxation, 128 runs (172 atoms): 465 to 4,455 s each on 16 vCPUs (AMD EPYC, Intel Xeon).", "HSE06 single point, 4 runs (172 atoms): 569 to 924 s each on 16 vCPUs (AMD EPYC)."]}